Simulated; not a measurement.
{"layers_of": "N", "formula": "N", "series": "Only the coverage changes.", "face": "Ni(111)", "about": "Part of a network of reactions for the thermal atomic layer deposition of Ni on itself. The slab was cut from the crystal at rev-vdW-DF2's lattice (a = 3.497 Å), and is 6.1 Å thick, with its lowest 50% of atoms held. It's a magnet in rev-vdW-DF2, with up to 0.7 μB on an atom, and the learned potentials that proposed its structures take no spin. In rev-vdW-DF2's tests of this slab with Cl, CO and an adatom, a finer k-mesh than the energies' moved an energy of adsorption by up to 0.01 eV (0.8%), a wider cell (where the site was the same) by 0.007 eV (0.4%), and more held layers by 0.01 eV (0.6%), where the percentages are of those energies' mean size. r²SCAN+rVV10 makes the clean slab a stronger magnet than rev-vdW-DF2 does (0.81 μB an atom against 0.65), and can stand apart on it: counted from CH₄ and H₂, it puts a C atom 0.48 eV higher, against at most 0.13 on the pure metals without spin.", "method": "Plane-wave PAW DFT in our DFT code. rev-vdW-DF2 made the structures and vibrations, from starts that learned potentials proposed, and r²SCAN+rVV10, optB88-vdW and RPBE are single points on those structures. optB88-vdW is close kin to rev-vdW-DF2, so their agreement shows little. RPBE has no dispersion, so it binds large fragments too weakly, to the slab and to each other. A star marks what is adsorbed. Energies are electronic, with no zero-point energy unless they say so. PET-MAD ran with D3 dispersion. The slab is Ni64, with its lowest 32 atoms held, in a cell of 0.85 nm² by 20 Å, with a dipole correction. Its k-mesh is 2×2 shifted for structures and 3×3 shifted for energies, which are extrapolated from a Gaussian smearing of 0.2 eV. Each energy had a search for lower electronic states. rev-vdW-DF2's also tested for a magnet, and the other methods have spin only where it found one. Each layer is the lowest that was found with every copy whole and touching the slab, and with no atom of the slab over about 1.8 Å from its site. It has to repeat with the cell, so an order that doesn't fit is missed. Copies may not come within bonding distance, of about 1.25 single bonds, except by metal, Si or B atoms, or as bare P. Nothing here tests a layer against breaking up, or against a compound of the film.", "known_errors": ["Against 9 binding energies of H, O and small molecules on Ru, Rh and Ir, derived from measurements, the mean absolute error was 0.33 eV (29% of the mean size) in rev-vdW-DF2, 0.49 (43%) in r²SCAN+rVV10, 0.33 (29%) in optB88-vdW and 0.29 (25%) in RPBE. In rev-vdW-DF2, all of them were too strong. RPBE's error is mostly that of NH₃ and two alkanes, which it binds too weakly or not at all. In rev-vdW-DF2, 7 differences between them of over 0.2 eV (0.61 on average) were 25% off, and 100% had the right sign. So rev-vdW-DF2 missed our pass mark (0.2 eV and 25%, with differences under 50% off and 85% right in sign). Trends between faces are barely tested. No measured case had a halogen, a precursor or a large ligand, or was on Mo or a compound.", "Against the 7 densest layers seen in vacuum on Ru and Rh, the mean absolute error was 0.10 of a layer (17% of the mean size) in rev-vdW-DF2, 0.14 (23%) in r²SCAN+rVV10, 0.10 (17%) in optB88-vdW and 0.08 (14%) in RPBE. Ours end where one more molecule binds by under 30 kT, partly at assumed temperatures, and Cl's and Br's were 56% and 31% too dense in rev-vdW-DF2, though slow sticking may limit the measured ones. Against 2 measured falls of binding with coverage on Ru, the mean absolute error was 0.18 eV (41% of the mean size) in rev-vdW-DF2, 0.15 (34%) in r²SCAN+rVV10, 0.18 (40%) in optB88-vdW and 0.07 (16%) in RPBE. So rev-vdW-DF2 met our pass mark (20% in the layers, and 0.2 eV and 50% in the falls). No measured case was of a large ligand, or on Mo or a compound.", "For 42 random fragments and faces, a search twice as long from another seed differed by 0.010 eV a copy on average over 216 counts (4% of their mean change with coverage), and 0.24 at worst, where no atom of the slab had moved by over 0.8 Å. Where one had, it was 0.037 eV a copy on average over 69 counts (11% of their mean change with coverage), and 0.23 at worst.", "In 54 random cases with no spin in the narrower cells, VASP's r²SCAN+rVV10 gave the changes in a copy's mean energy with coverage within 0.011 eV of this program's on average (2.4% of their mean size), and 0.05 eV at worst."], "search": "At each count the learned potential PET-MAD began 48 to 112 relaxations, of ordered and random arrangements and of changes to the lowest. Another learned potential also ranked the lowest, with short anneals. DFT relaxed up to 5 of each count, and a lower one may exist.", "reaction": "½ N2(g) → N*", "how_to_read": "A further copy's energy is the mean for those added since the row before. Structures have z from the clean slab's highest atom. Only the last listed copy vibrates, with everything else still, and it needn't be a typical one.", "clean_face_in_rev-vdW-DF2": {"sides_Å": [[9.89, 0.0], [-4.95, 8.57]], "repeats_of_its_smallest_cell": 16, "work_function_eV": 5.33, "highest_atoms_Å": "Ni 1.24 0.71 -2.00; Ni 0.00 2.85 -2.00; Ni -1.23 5.00 -2.00; Ni -2.47 7.14 -2.00; Ni 3.71 0.71 -2.00; Ni 2.48 2.85 -2.00; Ni 1.24 4.99 -2.00; Ni 0.00 7.14 -2.00; Ni 6.18 0.71 -2.00; Ni 4.95 2.85 -2.00; Ni 3.71 4.99 -2.00; Ni 2.48 7.14 -2.00; Ni 8.66 0.71 -2.00; Ni 7.42 2.85 -2.00; Ni 6.18 4.99 -2.00; Ni 4.95 7.14 -2.00; Ni 0.00 0.00 0.00; Ni -1.23 2.14 0.00; Ni -2.47 4.28 0.00; Ni -3.71 6.42 0.00; Ni 2.47 0.00 0.00; Ni 1.24 2.14 0.00; Ni 0.00 4.28 0.00; Ni -1.23 6.42 0.00; Ni 4.95 0.00 0.00; Ni 3.71 2.14 0.00; Ni 2.47 4.28 0.00; Ni 1.24 6.42 0.00; Ni 7.42 0.00 0.00; Ni 6.18 2.14 0.00; Ni 4.95 4.28 0.00; Ni 3.71 6.42 0.00"}, "layers": [{"copies": 1, "per_nm²": 1.2, "each_further_copy_eV": {"rev-vdW-DF2": -0.26, "r²SCAN+rVV10": -0.25, "optB88-vdW": -0.22, "RPBE": 0.2, "range": "0.46 eV, 198% of their mean size (0.04 eV without RPBE)", "signs": "differ, but only by RPBE's"}, "in_rev-vdW-DF2": {"copies_by_their_bonds": {"N to 3 Ni": 1}, "bonds_to_the_slab_Å": {"N–Ni": "1.75"}, "mean_bader_charge_e": -0.77, "work_function_eV": 5.48, "moment_of_the_cell_μB": {"clean": 41.45, "with_it": 39.62}, "largest_move_of_a_slab_atom_Å": 0.12, "the_last_copy's_wavenumbers_cm-1": "512 523 551", "structure_Å": "N 7.43 1.42 1.07"}}, {"copies": 4, "per_nm²": 4.7, "each_further_copy_eV": {"rev-vdW-DF2": -0.25, "r²SCAN+rVV10": -0.21, "optB88-vdW": -0.19, "RPBE": 0.24, "range": "0.49 eV, 220% of their mean size (0.06 eV without RPBE)", "signs": "differ, but only by RPBE's"}, "mean_of_all_copies_eV": {"rev-vdW-DF2": -0.25, "r²SCAN+rVV10": -0.22, "optB88-vdW": -0.2, "RPBE": 0.23}, "in_rev-vdW-DF2": {"copies_by_their_bonds": {"N to 3 Ni": 4}, "bonds_to_the_slab_Å": {"N–Ni": "1.74 to 1.75"}, "to_the_nearest_other_copy_Å": "3.79 to 4.31", "mean_bader_charge_e": -0.75, "work_function_eV": 5.92, "moment_of_the_cell_μB": {"clean": 41.45, "with_it": 33.08}, "largest_move_of_a_slab_atom_Å": 0.11, "the_last_copy's_wavenumbers_cm-1": "522 534 562", "structure_Å": "N 7.45 1.45 1.08; N 7.42 5.71 1.09; N 2.50 5.70 1.07; N -1.24 9.29 1.03"}}, {"copies": 6, "per_nm²": 7.1, "each_further_copy_eV": {"rev-vdW-DF2": 0.16, "r²SCAN+rVV10": 0.06, "optB88-vdW": 0.22, "RPBE": 0.63, "range": "0.57 eV, 213% of their mean size (0.16 eV without RPBE)", "signs": "agree"}, "mean_of_all_copies_eV": {"rev-vdW-DF2": -0.11, "r²SCAN+rVV10": -0.13, "optB88-vdW": -0.06, "RPBE": 0.36}, "in_rev-vdW-DF2": {"copies_by_their_bonds": {"N to 3 Ni": 6}, "bonds_to_the_slab_Å": {"N–Ni": "1.73 to 1.78"}, "to_the_nearest_other_copy_Å": "3.11 to 3.62", "mean_bader_charge_e": -0.73, "work_function_eV": 6.19, "moment_of_the_cell_μB": {"clean": 41.45, "with_it": 31.17}, "largest_move_of_a_slab_atom_Å": 0.29, "the_last_copy's_wavenumbers_cm-1": "505 536 599", "structure_Å": "N 7.58 2.97 1.09; N 4.97 1.28 1.18; N 2.34 2.95 1.09; N 3.70 7.83 1.08; N -2.63 7.20 1.09; N 0.13 5.67 1.13"}}, {"copies": 8, "per_nm²": 9.4, "mean_of_all_copies_eV": {"rev-vdW-DF2": -0.07, "r²SCAN+rVV10": -0.09, "optB88-vdW": -0.05, "RPBE": 0.44}, "in_rev-vdW-DF2": {"copies_by_their_bonds": {"N to 4 Ni": 5, "N to 6 Ni": 1, "N to 5 Ni": 1, "N to 3 Ni": 1}, "bonds_to_the_slab_Å": {"N–Ni": "1.72 to 1.97"}, "to_the_nearest_other_copy_Å": "2.87 to 3.30", "copies_under_a_slab_atom": 2, "mean_bader_charge_e": -0.94, "work_function_eV": 5.45, "moment_of_the_cell_μB": {"clean": 41.45, "with_it": 29.87}, "largest_move_of_a_slab_atom_Å": 1.67, "the_last_copy_is_bonded": "N to 3 Ni", "the_last_copy's_wavenumbers_cm-1": "509 538 591", "structure_Å": "N -2.63 5.77 -0.77; N 5.19 1.71 1.28; N 2.50 2.73 1.07; N 5.05 7.36 1.30; N 4.04 4.97 0.02; N -1.40 7.93 1.41; N 1.91 7.45 1.23; N -1.22 3.45 1.11"}}, {"copies": 10, "per_nm²": 11.8, "mean_of_all_copies_eV": {"rev-vdW-DF2": 0.24, "r²SCAN+rVV10": 0.2, "optB88-vdW": 0.28, "RPBE": 0.75}, "in_rev-vdW-DF2": {"copies_by_their_bonds": {"N to 3 Ni": 7, "N to 6 Ni": 2, "N to 4 Ni": 1}, "bonds_to_the_slab_Å": {"N–Ni": "1.72 to 2.02"}, "to_the_nearest_other_copy_Å": "2.81 to 3.18", "copies_under_a_slab_atom": 2, "mean_bader_charge_e": -0.8, "work_function_eV": 6.38, "moment_of_the_cell_μB": {"clean": 41.45, "with_it": 28.95}, "largest_move_of_a_slab_atom_Å": 0.78, "the_last_copy_is_bonded": "N to 3 Ni", "the_last_copy's_wavenumbers_cm-1": "499 545 601", "structure_Å": "N 1.52 4.75 1.62; N 1.26 7.93 1.40; N -1.56 7.51 1.04; N 5.24 2.73 1.26; N -2.45 5.70 -0.91; N 2.52 5.72 -0.87; N -1.35 3.46 1.38; N 2.38 1.67 1.15; N -4.76 5.90 1.32; N 8.94 0.49 1.15"}}, {"copies": 11, "per_nm²": 13.0, "each_further_copy_eV": {"rev-vdW-DF2": 2.0, "r²SCAN+rVV10": 1.93, "optB88-vdW": 2.14, "RPBE": 2.58, "range": "0.65 eV, 30% of their mean size (0.21 eV without RPBE)", "signs": "agree"}, "mean_of_all_copies_eV": {"rev-vdW-DF2": 0.4, "r²SCAN+rVV10": 0.36, "optB88-vdW": 0.45, "RPBE": 0.92}, "in_rev-vdW-DF2": {"copies_by_their_bonds": {"N to 3 Ni": 9, "N to 6 Ni": 2}, "bonds_to_the_slab_Å": {"N–Ni": "1.72 to 2.00"}, "to_the_nearest_other_copy_Å": "2.44 to 3.28", "copies_under_a_slab_atom": 2, "mean_bader_charge_e": -0.75, "work_function_eV": 6.6, "moment_of_the_cell_μB": {"clean": 41.45, "with_it": 28.52}, "largest_move_of_a_slab_atom_Å": 0.63, "the_last_copy_is_bonded": "N to 3 Ni", "the_last_copy's_wavenumbers_cm-1": "537 549 564", "structure_Å": "N 1.41 4.79 1.50; N 1.34 7.94 1.33; N -1.08 7.69 1.30; N 5.19 2.68 1.18; N -2.49 5.73 -0.92; N 2.47 5.71 -0.95; N -1.34 3.53 1.31; N 2.40 1.75 1.20; N 4.85 5.67 1.31; N 8.74 0.69 1.21; N -3.78 7.89 1.43"}}, {"copies": 12, "per_nm²": 14.2, "mean_of_all_copies_eV": {"rev-vdW-DF2": 0.36, "r²SCAN+rVV10": 0.32, "optB88-vdW": 0.39, "RPBE": 0.89}, "in_rev-vdW-DF2": {"copies_by_their_bonds": {"N to 4 Ni": 5, "N to 3 Ni": 4, "N to 6 Ni": 2, "N to 5 Ni": 1}, "bonds_to_the_slab_Å": {"N–Ni": "1.73 to 2.15"}, "to_the_nearest_other_copy_Å": "2.52 to 3.29", "copies_under_a_slab_atom": 4, "mean_bader_charge_e": -0.87, "work_function_eV": 6.0, "moment_of_the_cell_μB": {"clean": 41.45, "with_it": 27.83}, "largest_move_of_a_slab_atom_Å": 1.64, "the_last_copy_is_bonded": "N to 3 Ni", "the_last_copy's_wavenumbers_cm-1": "446 522 616", "structure_Å": "N 2.97 3.73 -0.42; N 2.49 7.16 1.57; N 5.01 1.36 1.27; N -2.46 5.71 -1.00; N 5.85 7.38 1.59; N 2.03 1.40 1.13; N 1.27 4.96 1.68; N 3.70 6.43 -0.83; N -1.15 3.51 1.32; N -0.85 7.41 1.57; N 8.81 0.54 -0.16; N 5.99 3.74 1.20"}}, {"copies": 14, "per_nm²": 16.5, "mean_of_all_copies_eV": {"rev-vdW-DF2": 1.06, "r²SCAN+rVV10": 1.02, "optB88-vdW": 1.12, "RPBE": 1.57}, "in_rev-vdW-DF2": {"copies_by_their_bonds": {"N to 3 Ni": 14}, "bonds_to_the_slab_Å": {"N–Ni": "1.75 to 1.82"}, "to_the_nearest_other_copy_Å": "2.34 to 2.72", "mean_bader_charge_e": -0.54, "work_function_eV": 7.35, "moment_of_the_cell_μB": {"clean": 41.45, "with_it": 28.72}, "largest_move_of_a_slab_atom_Å": 0.36, "the_last_copy's_wavenumbers_cm-1": "513 527 575", "structure_Å": "N -3.85 7.84 1.25; N -1.22 3.56 1.24; N 0.13 5.78 1.19; N 3.65 3.69 1.25; N 2.48 1.42 1.44; N 4.83 5.78 1.19; N 2.48 7.13 1.07; N 6.18 3.56 1.24; N -0.07 1.30 1.25; N -1.09 7.84 1.25; N 1.31 3.69 1.25; N 5.03 1.30 1.25; N -2.47 5.72 1.24; N 7.42 1.28 1.19"}}, {"copies": 15, "per_nm²": 17.7, "each_further_copy_eV": {"rev-vdW-DF2": 3.3, "r²SCAN+rVV10": 3.46, "optB88-vdW": 3.4, "RPBE": 3.96, "range": "0.66 eV, 19% of their mean size (0.16 eV without RPBE)", "signs": "agree"}, "mean_of_all_copies_eV": {"rev-vdW-DF2": 1.21, "r²SCAN+rVV10": 1.18, "optB88-vdW": 1.27, "RPBE": 1.73}, "in_rev-vdW-DF2": {"copies_by_their_bonds": {"N to 3 Ni": 15}, "bonds_to_the_slab_Å": {"N–Ni": "1.79 to 1.82"}, "to_the_nearest_other_copy_Å": "2.33 to 2.49", "mean_bader_charge_e": -0.51, "work_function_eV": 7.58, "moment_of_the_cell_μB": {"clean": 41.45, "with_it": 27.35}, "largest_move_of_a_slab_atom_Å": 0.21, "the_last_copy's_wavenumbers_cm-1": "541 553 566", "structure_Å": "N 5.02 1.54 1.20; N -0.02 1.44 1.22; N -1.25 7.86 1.27; N 3.72 7.86 1.27; N -2.53 5.59 1.20; N 2.48 5.70 1.31; N 5.01 5.59 1.20; N -0.01 5.70 1.31; N -3.71 7.82 1.22; N 1.24 7.86 1.31; N 3.84 3.57 1.20; N -1.37 3.57 1.20; N 2.50 1.44 1.22; N 7.35 1.54 1.20; N 1.24 3.55 1.27"}}, {"copies": 16, "per_nm²": 18.9, "each_further_copy_eV": {"rev-vdW-DF2": 2.71, "r²SCAN+rVV10": 2.81, "optB88-vdW": 2.82, "RPBE": 3.36, "range": "0.65 eV, 22% of their mean size (0.11 eV without RPBE)", "signs": "agree"}, "mean_of_all_copies_eV": {"rev-vdW-DF2": 1.3, "r²SCAN+rVV10": 1.28, "optB88-vdW": 1.37, "RPBE": 1.83}, "in_rev-vdW-DF2": {"copies_by_their_bonds": {"N to 3 Ni": 16}, "bonds_to_the_slab_Å": {"N–Ni": "1.81"}, "to_the_nearest_other_copy_Å": "2.47", "mean_bader_charge_e": -0.5, "work_function_eV": 7.74, "moment_of_the_cell_μB": {"clean": 41.45, "with_it": 26.64}, "largest_move_of_a_slab_atom_Å": 0.13, "the_last_copy's_wavenumbers_cm-1": "547 549 551", "structure_Å": "N 2.47 5.71 1.24; N 6.18 3.57 1.24; N 4.95 5.71 1.24; N -1.23 7.85 1.24; N 0.00 1.42 1.24; N 0.00 5.71 1.24; N -2.47 5.71 1.24; N 7.42 1.42 1.24; N -1.23 3.57 1.24; N 1.24 7.85 1.24; N 3.71 7.85 1.24; N -3.71 7.85 1.24; N 3.71 3.57 1.24; N 4.95 1.42 1.24; N 1.24 3.57 1.24; N 2.47 1.42 1.24"}}], "denser_layers": "The search stopped once further copies bound over 3.5 eV more weakly than a lone one on PET-MAD. The last rows may lie past any real saturation.", "unevenness": "In rev-vdW-DF2 these counts lie above patches of a thinner and a denser layer: 10 (0.50 eV a cell), 11 (1.29 eV a cell), 14 (2.26 eV a cell), 15 (1.42 eV a cell). Either the copies gather into islands, or the denser layer rebuilds the face, or the cell or the search missed a lower arrangement.", "lower_structures": ["In rev-vdW-DF2, with 11 in the cell, a start in which one of the slab's atoms left its site ended 2.32 eV a cell lower, so that layer is at best metastable.", "In rev-vdW-DF2, with 12 in the cell, a start in which one of the slab's atoms left its site ended 1.28 eV a cell lower, so that layer is at best metastable.", "In rev-vdW-DF2, with 14 in the cell, a start in which one of the slab's atoms left its site ended 6.28 eV a cell lower, so that layer is at best metastable."], "whether_the_methods_agree_on_further_copies": {"margin_eV": 0.05, "on_each_member's_sign": {"agree": 4, "disagree": 2}, "on_each_pair's_order": {"agree": 14, "disagree": 0, "too_close_to_tell": 1}}, "doubts": ["Some of these results are doubtful; see the notes after them."], "notes_on_the_results": {"doubts": ["The layer of 10 changes the cell's moment by -12.5 μB in rev-vdW-DF2, but by -14.6 in r²SCAN+rVV10, so their magnetic states may differ.", "The layer of 11 changes the cell's moment by -12.9 μB in rev-vdW-DF2, but by -15.0 in r²SCAN+rVV10, so their magnetic states may differ.", "The layer of 14 changes the cell's moment by -12.7 μB in rev-vdW-DF2, but by -16.7 in r²SCAN+rVV10, so their magnetic states may differ.", "The layer of 15 changes the cell's moment by -14.1 μB in rev-vdW-DF2, but by -18.2 in r²SCAN+rVV10, so their magnetic states may differ.", "The layer of 16 changes the cell's moment by -14.8 μB in rev-vdW-DF2, but by -18.9 in r²SCAN+rVV10, so their magnetic states may differ.", "With 8, 12 in the cell, atoms of the slab move by up to 1.7 Å, which the listed structures don't show. So those energies include a lifting of atoms or a rebuilding of the face, which wasn't searched for itself. They can lie several eV a cell above the lowest, so no further copy's energy is listed between such a row and the next."]}, "run_times": ["a search for a fragment's layers with the learned potential PET-MAD (80 atoms): 2,257 s on 16 vCPUs (AMD EPYC).", "anneals by molecular dynamics, and relaxations with a learned potential, and not DFT, 10 runs (65 to 80 atoms): 75 to 143 s each on one shared H100.", "relaxations with a learned potential, and not DFT, 10 runs (65 to 80 atoms): 1 to 4 s each on one shared H100.", "rev-vdW-DF2 relaxation of a slab in our DFT code, 35 runs (64 to 80 atoms): 78 to 1,478 s each on 16 vCPUs (AMD EPYC, Intel Xeon).", "rev-vdW-DF2 single point on a slab in our DFT code, with a search for lower electronic states, 12 runs (64 to 80 atoms): 79 to 537 s each on 16 vCPUs (AMD EPYC, Intel Xeon).", "r²SCAN+rVV10 single point on a slab in our DFT code, with a search for lower electronic states, 11 runs (64 to 80 atoms): 303 to 890 s each on 16 vCPUs (AMD EPYC, Intel Xeon).", "optB88-vdW single point on a slab in our DFT code, with a search for lower electronic states, 11 runs (64 to 80 atoms): 136 to 490 s each on 16 vCPUs (AMD EPYC, Intel Xeon).", "RPBE single point on a slab in our DFT code, with a search for lower electronic states, 11 runs (64 to 80 atoms): 131 to 551 s each on 16 vCPUs (AMD EPYC, Intel Xeon).", "rev-vdW-DF2 force constants of an adsorbate by finite differences in our DFT code, 10 runs (65 to 80 atoms): 112 to 545 s each on 16 vCPUs (AMD EPYC, Intel Xeon)."]}